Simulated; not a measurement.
{"material": "amorphous SiO₂/largely crystalline HfO₂ with an oxide layer of 75% Lu and 25% Sc", "family": "dipole layers between amorphous silica and largely crystalline hafnia", "design": {"dopant": "Sc", "codopant": "Lu", "share": 75}, "added_cations_1e14_per_cm2": {"Lu": 5.44, "Sc": 1.81}, "method": "Learned potentials made this structure. NEP89 quenched the two films, and PET-MAD relaxed them, and then, with every mass set to 25 u, melted the middle of the stack at 5000 K, held it at 3200 K for 4.5 ps, cooled it to 1400 K in 9 ps and then to 100 K, and relaxed it. r²SCAN at 500 eV (PAW, Γ point, dipole correction) then relaxed it for up to 12 steps, towards 0.12 eV/Å. Atoms tagged 0 stayed where the potentials put them, and those tagged 2 moved as one body. The undoped stacks' and crystalline oxides' values were calculated beforehand in the DFT code, with the same PAW files. A threshold shift is the vacuum step of a blank, which is the same stack with a layer of HfO₂, less this stack's.", "check_against_measurements": "This method missed its check: for six elements, differences between mean shifts were 0.32 V off, where 0.25 was allowed and predicting no change gives 0.44. That supports a large change's direction, and not its size. The other quantities are unchecked. No measured shift was compared for Lu. Measured with Sc alone, in other stacks: −0.05 V for a whole film of its oxide, with fixed charge taken out (Adachi et al., ECS Transactions 11(4), 157, 2007).", "limits": "There is no silicon channel, gate metal or fixed charge, and the layer was put at the interface by hand. The potentials have no explicit long-range electrostatics. PET-MAD's energies favour large dipoles more than r²SCAN's do, so it probably exaggerates differences between layers. The slab's free faces can set its gap. The melt's height is fixed by an assumed volume for each oxide, which the added thickness mostly repeats.", "note": "This is one small glass. Its step scatters from glass to glass by 0.6 to 1.2 V, depending on the layer, so only the mean of many is a prediction. A state's shares are as the DFT code divides it among the atoms, and another division would give other shares.", "zero_of_the_shifts": "The blank only adds HfO₂ to HfO₂, which should shift nothing, yet its vacuum step lies 0.26 ± 0.05 V from that of the stack with no layer, for an unknown cause. So the zero of these shifts is unsure by about that much, and those from the blank were mostly more negative than the measured ones. This layer's mean shift is negative from the blank and positive from the stack with no layer, so the calculation doesn't show which way it moves a threshold.", "threshold_shift_of_all_cells_V": {"mean": -0.256, "standard_error": 0.078, "cells": 124, "mean_from_the_stack_with_no_layer": 0.012}, "r2SCAN": {"vacuum_step_hafnia_less_silica_eV": -0.429, "slab_gap_eV": 3.969, "highest_filled_state_shares": {"O": 0.96, "Si": 0.0, "Hf": 0.04, "Lu": 0.0, "Sc": 0.0}, "lowest_empty_state_shares": {"O": 0.48, "Si": 0.02, "Hf": 0.3, "Lu": 0.12, "Sc": 0.08}, "threshold_shift_V": -0.937, "largest_force_left_eV_per_angstrom": 0.065, "dopants": {"Lu": {"effective_coordination_number": 4.97, "oxygen_bond_angstrom": 2.2, "share_of_its_oxygens_on_Si": 0.45, "share_of_its_oxygens_on_Hf": 0.5}, "Sc": {"effective_coordination_number": 4.92, "oxygen_bond_angstrom": 2.078, "share_of_its_oxygens_on_Si": 0.45, "share_of_its_oxygens_on_Hf": 0.55}}, "Si_O_Si_bridges": 41, "oxygens_on_one_Si": 14, "O_O_bonds": 0}, "structure_from_the_learned_potentials": {"cell_angstrom": [10.5, 10.5, 29.0], "elements": "O O O O O Si Si O Si Si Si Si O O O O O O Si O O O Si O Si Si O Si Si O O O O O O Si O O O O Si O O O O Si Si Si O O O Si Si Si O O O O O O O Si O O O Si O O Si Si O O Hf O O O Hf Hf O O O O Hf O O Hf O O Hf O Hf O O O Hf O O O O O Hf Hf O O O O O O O Hf O O O O O O O Hf Hf Hf Hf O O O O O Hf O O Hf Hf O O Hf Hf O O Hf Hf O Hf Hf O O Lu O Lu O O Lu O Sc O O O O O O O Lu Lu Sc Lu O", "tags": "00011101110100101100001110110011101000110001010010101100001001111000111112211211212111211122221112222112222221121112112221112222221211211211122111111111111111111111", "positions_angstrom": [[0.65, 7.372, 8.64], [7.923, 1.244, 8.868], [8.606, 9.774, 5.856], [2.168, 2.864, 11.798], [4.566, 1.86, 11.644], [7.516, 7.086, 10.03], [7.054, 9.508, 6.298], [7.361, 5.917, 11.126], [7.829, 2.855, 9.21], [5.82, 9.64, 11.013], [3.577, 5.791, 7.23], [8.022, 4.372, 15.44], [9.646, 9.429, 8.163], [1.666, 3.479, 5.304], [9.087, 7.591, 10.231], [0.365, 2.667, 7.402], [5.0, 7.715, 13.24], [4.354, 8.28, 16.619], [6.63, 6.561, 7.034], [2.725, 1.775, 6.925], [2.504, 6.864, 6.631], [7.392, 6.573, 8.478], [1.87, 0.801, 14.756], [2.326, 0.386, 11.293], [9.578, 2.624, 11.641], [6.426, 0.661, 8.606], [5.641, 0.318, 9.927], [1.503, 4.235, 12.282], [10.016, 9.482, 6.595], [9.395, 3.806, 5.531], [10.48, 1.468, 10.944], [10.364, 3.971, 12.277], [7.867, 5.047, 13.972], [0.58, 0.2, 6.412], [9.582, 4.593, 15.866], [1.262, 1.297, 7.415], [8.175, 3.65, 7.844], [7.003, 2.709, 5.604], [8.802, 3.302, 10.401], [3.858, 6.764, 11.026], [0.353, 3.848, 6.255], [1.536, 0.612, 8.843], [5.041, 6.431, 7.322], [7.592, 7.483, 13.22], [3.737, 4.37, 6.485], [3.797, 7.971, 12.174], [5.783, 1.675, 5.914], [3.136, 2.977, 5.92], [2.031, 4.735, 13.677], [4.432, 2.27, 5.187], [0.613, 10.395, 14.148], [7.929, 3.869, 6.257], [3.171, 5.487, 10.28], [1.022, 0.37, 10.371], [6.676, 9.743, 7.871], [6.801, 7.912, 6.128], [5.627, 1.62, 7.548], [6.175, 0.134, 5.472], [6.056, 3.606, 12.509], [0.434, 5.36, 6.872], [0.163, 8.031, 6.178], [10.176, 8.448, 9.355], [0.396, 9.38, 10.453], [8.725, 2.017, 12.867], [6.322, 3.046, 9.844], [0.928, 6.899, 7.084], [2.892, 5.455, 8.662], [7.207, 5.324, 6.147], [5.326, 3.234, 11.117], [3.037, 1.559, 12.112], [4.23, 4.307, 10.629], [1.747, 5.26, 11.031], [10.045, 2.198, 18.527], [1.554, 0.114, 21.8], [10.298, 8.219, 23.811], [4.568, 6.271, 17.993], [2.989, 7.875, 18.189], [3.301, 1.53, 22.284], [1.201, 6.644, 18.081], [8.457, 9.221, 18.755], [6.802, 0.161, 23.755], [9.214, 1.074, 17.037], [10.299, 6.779, 22.287], [2.378, 4.289, 17.545], [5.298, 3.549, 18.767], [8.637, 5.092, 19.576], [5.05, 7.894, 21.997], [1.203, 8.891, 19.173], [1.815, 0.242, 19.655], [6.971, 4.952, 16.553], [5.05, 9.367, 23.386], [8.561, 5.365, 21.801], [3.3, 0.161, 23.757], [8.547, 7.891, 21.999], [3.311, 2.746, 18.461], [3.164, 4.172, 20.009], [5.43, 0.14, 14.76], [6.796, 8.22, 23.813], [5.05, 2.645, 21.994], [6.802, 5.41, 23.756], [5.05, 4.116, 23.384], [1.556, 5.293, 19.594], [8.198, 3.234, 18.744], [10.303, 5.41, 23.761], [3.3, 5.412, 23.758], [3.301, 8.221, 23.811], [8.561, 0.114, 21.801], [1.553, 5.364, 21.802], [10.302, 0.159, 23.758], [9.952, 8.006, 18.801], [10.387, 1.13, 20.097], [8.551, 2.642, 21.998], [3.214, 6.796, 20.01], [10.23, 6.505, 20.229], [9.942, 8.377, 16.73], [1.55, 7.892, 22.0], [0.032, 4.015, 19.389], [10.411, 6.448, 16.275], [3.299, 6.781, 22.286], [6.798, 6.781, 22.287], [1.551, 9.366, 23.386], [4.835, 5.647, 14.996], [1.119, 2.104, 15.304], [10.297, 7.089, 14.311], [5.055, 0.118, 21.8], [10.302, 2.97, 23.808], [8.551, 9.365, 23.386], [6.799, 2.971, 23.81], [1.553, 2.642, 21.997], [1.553, 4.116, 23.386], [8.094, 9.76, 16.87], [3.303, 2.97, 23.81], [3.4, 9.816, 18.448], [4.913, 5.253, 19.707], [6.8, 1.532, 22.285], [9.055, 6.257, 18.005], [8.077, 10.406, 14.799], [8.554, 4.116, 23.385], [5.73, 6.666, 16.419], [6.827, 5.95, 19.986], [4.522, 10.36, 16.521], [10.302, 1.529, 22.284], [5.052, 5.366, 21.8], [2.596, 10.162, 15.668], [9.144, 6.272, 12.738], [6.618, 10.238, 12.294], [6.566, 2.496, 17.413], [6.565, 8.353, 10.353], [4.293, 9.271, 11.355], [9.605, 1.428, 14.866], [4.361, 1.897, 16.945], [1.367, 8.447, 14.463], [1.518, 1.648, 18.192], [2.37, 8.11, 12.867], [6.439, 0.309, 17.374], [7.588, 2.76, 15.35], [1.914, 6.869, 15.777], [3.027, 1.251, 13.679], [3.288, 1.492, 20.143], [6.087, 5.851, 12.962], [2.867, 4.993, 15.538], [6.684, 9.007, 14.031], [6.61, 1.549, 13.549], [6.987, 8.189, 16.006]]}, "structure_after_r2SCAN": {"cell_angstrom": [10.5, 10.5, 29.0], "elements": "O O O O O Si Si O Si Si Si Si O O O O O O Si O O O Si O Si Si O Si Si O O O O O O Si O O O O Si O O O O Si Si Si O O O Si Si Si O O O O O O O Si O O O Si O O Si Si O O Hf O O O Hf Hf O O O O Hf O O Hf O O Hf O Hf O O O Hf O O O O O Hf Hf O O O O O O O Hf O O O O O O O Hf Hf Hf Hf O O O O O Hf O O Hf Hf O O Hf Hf O O Hf Hf O Hf Hf O O Lu O Lu O O Lu O Sc O O O O O O O Lu Lu Sc Lu O", "tags": "00011101110100101100001110110011101000110001010010101100001001111000111112211211212111211122221112222112222221121112112221112222221211211211122111111111111111111111", "positions_angstrom": [[0.65, 7.372, 8.64], [7.923, 1.244, 8.868], [8.606, 9.774, 5.856], [2.252, 2.836, 11.763], [4.607, 1.851, 11.558], [7.532, 7.059, 10.02], [7.054, 9.508, 6.298], [7.412, 5.819, 11.021], [7.848, 2.855, 9.206], [5.877, 9.621, 10.982], [3.577, 5.791, 7.23], [8.172, 4.217, 15.31], [9.646, 9.429, 8.163], [1.666, 3.479, 5.304], [9.09, 7.599, 10.216], [0.365, 2.667, 7.402], [5.146, 7.59, 13.091], [4.601, 8.098, 16.445], [6.63, 6.561, 7.034], [2.725, 1.775, 6.925], [2.504, 6.864, 6.631], [7.392, 6.573, 8.478], [1.98, 0.675, 14.676], [2.374, 0.348, 11.264], [9.642, 2.612, 11.598], [6.426, 0.661, 8.606], [5.629, 0.291, 9.902], [1.603, 4.189, 12.308], [10.016, 9.482, 6.595], [9.395, 3.806, 5.531], [10.543, 1.468, 10.909], [10.46, 3.92, 12.258], [8.039, 4.958, 13.875], [0.58, 0.2, 6.412], [9.737, 4.365, 15.729], [1.262, 1.297, 7.415], [8.175, 3.65, 7.844], [7.003, 2.709, 5.604], [8.852, 3.3, 10.372], [3.841, 6.891, 10.842], [0.353, 3.848, 6.255], [1.536, 0.612, 8.843], [5.041, 6.431, 7.322], [7.775, 7.395, 13.073], [3.737, 4.37, 6.485], [3.896, 7.946, 12.123], [5.783, 1.675, 5.914], [3.136, 2.977, 5.92], [2.136, 4.632, 13.726], [4.432, 2.27, 5.187], [0.739, 10.29, 14.015], [7.929, 3.869, 6.257], [3.207, 5.527, 10.272], [1.059, 0.346, 10.367], [6.676, 9.743, 7.871], [6.801, 7.912, 6.128], [5.627, 1.62, 7.548], [6.175, 0.134, 5.472], [6.134, 3.528, 12.477], [0.434, 5.36, 6.872], [0.163, 8.031, 6.178], [10.18, 8.451, 9.353], [0.418, 9.364, 10.45], [8.786, 1.97, 12.789], [6.336, 3.054, 9.808], [0.928, 6.899, 7.084], [2.892, 5.455, 8.662], [7.207, 5.324, 6.147], [5.363, 3.235, 11.093], [3.106, 1.514, 12.067], [4.321, 4.404, 10.693], [1.825, 5.264, 11.093], [10.243, 1.979, 18.333], [1.715, -0.193, 21.551], [10.459, 7.912, 23.561], [4.602, 5.948, 17.643], [3.087, 7.622, 17.856], [3.462, 1.224, 22.034], [1.279, 6.36, 17.893], [8.586, 8.994, 18.59], [6.964, -0.146, 23.506], [9.325, 0.888, 16.876], [10.46, 6.472, 22.038], [2.501, 4.062, 17.395], [5.466, 3.333, 18.562], [8.777, 4.853, 19.346], [5.211, 7.587, 21.747], [1.355, 8.636, 18.888], [1.984, -0.033, 19.411], [7.146, 4.786, 16.442], [5.212, 9.06, 23.136], [8.723, 5.058, 21.552], [3.462, -0.146, 23.507], [8.708, 7.584, 21.75], [3.481, 2.502, 18.288], [3.342, 3.908, 19.814], [5.554, -0.024, 14.601], [6.958, 7.913, 23.564], [5.211, 2.338, 21.744], [6.963, 5.103, 23.506], [5.212, 3.81, 23.135], [1.723, 5.03, 19.378], [8.36, 3.0, 18.555], [10.464, 5.103, 23.511], [3.462, 5.105, 23.509], [3.462, 7.914, 23.562], [8.723, -0.193, 21.552], [1.714, 5.057, 21.552], [10.464, -0.148, 23.509], [10.078, 7.784, 18.63], [10.545, 0.856, 19.857], [8.712, 2.335, 21.749], [3.361, 6.522, 19.73], [10.368, 6.241, 19.995], [10.111, 8.177, 16.554], [1.711, 7.585, 21.751], [0.176, 3.776, 19.192], [10.574, 6.226, 16.151], [3.46, 6.474, 22.036], [6.959, 6.474, 22.038], [1.712, 9.06, 23.137], [5.08, 5.521, 14.823], [1.204, 1.94, 15.262], [10.525, 6.879, 14.203], [5.216, -0.189, 21.551], [10.464, 2.663, 23.559], [8.712, 9.058, 23.136], [6.96, 2.664, 23.56], [1.715, 2.335, 21.747], [1.714, 3.809, 23.136], [8.268, 9.561, 16.717], [3.464, 2.663, 23.561], [3.53, 9.566, 18.204], [5.045, 5.044, 19.45], [6.961, 1.225, 22.036], [9.177, 6.066, 17.781], [8.23, 10.264, 14.654], [8.715, 3.809, 23.136], [5.956, 6.501, 16.273], [6.964, 5.739, 19.726], [4.684, 10.17, 16.376], [10.463, 1.222, 22.035], [5.213, 5.06, 21.55], [2.717, 10.0, 15.535], [9.326, 6.199, 12.62], [6.791, 10.202, 12.178], [6.754, 2.252, 17.258], [6.542, 8.297, 10.32], [4.37, 9.331, 11.445], [9.709, 1.309, 14.737], [4.538, 1.708, 16.754], [1.475, 8.369, 14.439], [1.694, 1.403, 17.988], [2.491, 8.03, 12.857], [6.586, 0.075, 17.213], [7.699, 2.619, 15.212], [2.19, 6.872, 15.782], [3.138, 1.2, 13.631], [3.473, 1.199, 19.898], [6.248, 5.749, 12.88], [3.135, 4.955, 15.52], [6.87, 8.911, 13.895], [6.683, 1.463, 13.458], [7.196, 8.018, 15.821]]}, "run_times": ["melt and quench of 2 cells with the learned potential PET-MAD, 64 runs (164 atoms): 2,024 to 5,140 s each on 4 vCPUs (AMD EPYC, Intel Xeon).", "r²SCAN relaxation, 128 runs (164 atoms): 130 to 1,020 s each on 16 vCPUs (AMD EPYC, Intel Xeon).", "HSE06 single point, 4 runs (164 atoms): 425 to 596 s each on 16 vCPUs (AMD EPYC)."]}